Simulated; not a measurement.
{"formula": "Y2Mo3O12", "space_group": "P-42_1m", "property": "Pockels effect", "method": {"name": "r²SCAN perturbation theory for χ⁽²⁾, the Raman tensors, the Born charges and the vibrations at Γ, in a clamped cell at 0 K and at low optical frequency", "program": "The DFT code, with our own scripts for combining those by Veithen, Gonze and Ghosez's formula", "known_error": "In our tests on ten bulk crystals with gaps over 1.5 eV in r²SCAN, a main entry was typically 16% from the measured one and 0.6 to 1.3 times it, but three or four times off against films of AlN and GaN, and other entries were rougher."}, "notes": ["r is in Voigt's notation, with x, y and z along a, b and c. Symmetry gives the entries that aren't listed, and all change sign in the inverted crystal.", "Each largest value is over all polarisations of the light and directions of the field. The field's sense, which isn't given, is the one that makes r positive, and its parts' signs follow that.", "A field E changes the refractive index n by −n³rE/2.", "The remaining notes are on the crystal's structure and ground state.", "A real form can lie above another if it is made at high pressure or temperature. DFT can also misrank two forms, as r²SCAN puts rutile above anatase, and hcp Co above bcc.", "In a wide-gap oxide of Ti, V, Nb, Ta, Mo or W, the gap in r²SCAN is typically 0 to 15% below the measured edge of absorption, by our tests."], "caution": "The crystal's structure or ground state is in some doubt; see the notes after the results.", "values": {"largest_r_pm_per_V": 3.06, "largest_n3r_pm_per_V": 17.7, "largest_n3r_over_the_permittivity_along_the_field_pm_per_V": 2.16, "of_the_largest_r": {"light_polarised": "at θ = 55° from z and φ = 45° from x", "field": "at θ = 53° from z and φ = 45° from x", "electrons_part_pm_per_V": 0.78, "ions_part_pm_per_V": 2.28, "clamped_permittivity_along_the_field": 8.21, "vibrations_that_give_most": [{"frequency_cm-1": 208, "part_pm_per_V": 0.42, "kinetic_energy": "50% on Y, 39% on O and 11% on Mo"}, {"frequency_cm-1": 828, "part_pm_per_V": 0.38, "kinetic_energy": "79% on O and 21% on Mo"}, {"frequency_cm-1": 226, "part_pm_per_V": 0.36, "kinetic_energy": "54% on Y, 23% on Mo and 23% on O"}]}, "r_pm_per_V": {"r63": -2.69, "r41": -2.63}, "electrons_parts_pm_per_V": {"r63": -0.7, "r41": -0.67}, "ions_parts_pm_per_V": {"r63": -1.99, "r41": -1.97}, "refractive_indices_for_light_polarised": {"across c": 1.78, "along c": 1.827}}, "measured": ["Measured: refractive index 2.043 (tetragonal, at 533 nm, along c).", "Measured: refractive index 2.031 (tetragonal, at 570 nm, along c).", "Measured: refractive index 2.013 (tetragonal, at 667 nm, along c)."], "structure": {"cell": {"a": 7.366, "c": 10.569}, "sites": [["Y", "4e", 0.1865, 0.6865, 0.2615], ["Mo", "2a", 0, 0, 0], ["Mo", "4e", 0.2069, 0.7069, 0.6444], ["O", "4e", 0.1946, 0.6946, 0.4789], ["O", "4e", 0.3734, 0.8734, 0.6904], ["O", "8f", 0.0045, 0.225, 0.704], ["O", "8f", 0.0407, 0.8095, 0.0967]], "relaxed_in": "r²SCAN", "starting_structure": "a calculated one from the Materials Project"}, "ground_state": {"method": "r²SCAN", "program": "dft", "energy_above_hull_meV_per_atom": 8, "magnetic_order": "none"}, "notes_on_the_results": {"notes": ["The electrons' response keeps r²SCAN's own gap, which is about 4.0 eV on its k-mesh, though a mesh can miss the band edges. The cell is clamped, as above its acoustic resonances, so the part that a piezoelectric strain adds is left out.", "The product n³r is largest for about the same light and field as r.", "The ratio of n³r to the clamped permittivity along the field is largest for about the same light and field as r.", "The remaining notes are on the crystal's structure and ground state.", "The crystal lies 8 meV per atom above another structure of this formula, one built by analogy with a form of Sm₂Mo₃O₁₂, in space group C2/c."]}, "run_times": {"this_property": ["r²SCAN DFPT Raman tensors and χ⁽²⁾ with their ground state (34 atoms, 18 k-points, further k-points of its own for the field's response): 2.6 min on 16 vCPUs (Intel Xeon).", "r²SCAN DFPT Γ-point phonons, permittivity and Born charges with their ground state (34 atoms, 3×3×3 k-mesh, further k-points of its own for the field's response): 1.7 min on 16 vCPUs (AMD EPYC).", "Together these used 69 vCPU-minutes."]}}